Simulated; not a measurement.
{"formula": "Ba2B2O5", "space_group": "Immm", "property": "orbital make-up of the electronic states", "method": {"name": "r²SCAN, with Löwdin's projections of the states", "program": "our DFT code", "known_error": "In our tests on 61 crystals, our DFT code and VASP agreed within 0.05 eV on a centre and 1 point on a share nine times in ten, but another choice of orbitals often changes a share by 10 to 60% of itself, and typically moves a centre by 0.1 eV, or by 0.3 for an early metal's d and 0.7 for a metal's p."}, "notes": ["Our DFT code projects the states on free atoms' orbitals, made orthogonal by Löwdin's method, and our own script averages over energy, so counts and shares are approximate.", "A shell's centre is the mean energy of the middle 80% of its filled states, over all its element's atoms, and its marks are the means around their 10% and 90% points. Its count includes its share of the bonds, so a formally empty shell has one too.", "What a shell has below the lowest energy that is counted, as in the 2s bands of N, O and F, is left out, so its count can be short.", "Energies are from the valence-band top, and states are counted down to −12 eV, or −17 for Ba 5p. A shell may have gaps between its marks, so its centre is a mean and needn't be a level. Weight in a distant band can pull a mark far out, and the centre too.", "The shares of the highest filled and the lowest empty state are means over any states that are degenerate with them. Those within 0.3 eV can differ, since a flatter band nearby can outweigh that state.", "The empty d shell of Ba is projected on for the shares, and not for the counts.", "The d shell of Ba is wide enough to take in part of the neighbours' states, so its weight in the filled states can be too high.", "These states are calculated without spin–orbit coupling, which would split Ba 5p.", "The remaining notes are on the crystal's structure and ground state.", "The gap in r²SCAN is typically 20 to 30% too narrow, by our tests."], "caution": "Some of these results are doubtful; see the notes after them.", "structure": {"cell": {"a": 4.106, "b": 5.787, "c": 13.573}, "sites": [["Ba", "4i", 0, 0, 0.331], ["B", "4i", 0, 0, 0.1021], ["O", "2a", 0, 0, 0], ["O", "8l", 0, 0.2058, 0.1522]], "relaxed_in": "r²SCAN", "starting_structure": "a calculated one from the Alexandria database"}, "values": {"filled_shells": {"Ba 5p": {"electrons_per_atom": 5.9, "centre_eV": -11.02, "lower_mark_eV": -11.2, "upper_mark_eV": -9.9}, "B 2p": {"electrons_per_atom": 1.1, "centre_eV": -4.58, "lower_mark_eV": -8.3, "upper_mark_eV": -3.0}, "O 2p": {"electrons_per_atom": 5.1, "centre_eV": -2.67, "lower_mark_eV": -6.3, "upper_mark_eV": -0.8}}, "shares_within_0.3_eV_of_the_valence_band_top_percent": {"O 2p": 96, "Ba 5d": 2, "the rest": 2}, "shares_within_0.3_eV_of_the_conduction_band_bottom_percent": {"Ba 5d": 18, "B 2p": 2, "O 2p": 2, "the rest": 79}, "shares_of_the_highest_filled_state_percent": {"O 2p": 98, "the rest": 2}, "shares_of_the_lowest_empty_state_percent": {"Ba 5d": 15, "B 2p": 2, "the rest": 82}}, "ground_state": {"method": "r²SCAN", "program": "our DFT code", "energy_above_hull_meV_per_atom": 87, "magnetic_order": "none"}, "notes_on_the_results": {"notes": ["The highest energy at which Ba 5p holds most of the states is −10.69 eV, and the next band begins 1.95 eV above that.", "The rest of the states lies in shells that aren't named, such as most elements' outer s, or in no orbital, as between the atoms. At the conduction-band bottom it is so large that the named shells are a poor description. Most metals' empty p shells aren't projected on, so their neighbours' counts and shares take in part of that weight.", "The remaining notes are on the crystal's structure and ground state.", "Another structure of this formula, one from the Materials Project in space group P2_1/c, lies 83 meV per atom below the crystal."]}, "run_times": {"this_property": ["Our DFT code, r²SCAN single point with density of states, 2 runs (9 atoms, 7×7×7 k-mesh, 14×14×14 k-mesh for the density of states): 23 to 25 s each on 16 vCPUs (Intel Xeon).", "Of these, the runs added for the analysis of the shells (methods run: r²SCAN) used 6.7 vCPU-minutes.", "Of these, the runs added for the analysis of the band edges (methods run: r²SCAN) used 6.1 vCPU-minutes.", "A calculation may also rest on runs that weren't added for it."]}}